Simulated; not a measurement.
{"title": "Dissociative adsorption, on bare Ni(111): H₂ dissociates at a bond to H", "sort": "dissociative adsorption", "process": "Steps of this sort occur in chemical vapour and atomic layer deposition. These molecules and this surface are one of many combinations that were calculated for comparison, and need not be a working process.", "equation": "H₂ → H* + H*", "notation": "A star marks what is bound to the surface.", "surface": "bare Ni(111)", "molecules": ["H₂, hydrogen"], "series": [{"series": "on several surfaces: H₂ dissociates at a bond to H", "what_changes": "the surface", "here": "bare Ni(111)"}, {"series": "on bare Ni(111): HY dissociates at a bond to H", "what_changes": "the molecule HY", "here": "H₂"}], "method": {"slab": "The slab was cut from the bulk crystal, with 4 atomic layers. The lowest 2 are held at the bulk's places. The cell has r²SCAN+rVV10's own lattice constants. For this record DFT relaxed all but the 32 held atoms of the slab's 64 (Ni₆₄), in a periodic cell of 9.80 by 9.80 Å at 120° (0.83 nm²) that is 22.5 Å high.", "dft": "Plane-wave PAW DFT in our DFT code, with a cutoff of 510 eV (around which the plane waves fade out), a 3×3 mesh of k-points shifted from Γ by 0.5 and 0.5 of a step, Gaussian smearing of 0.2 eV and a dipole correction. Each gas is one molecule in a box, at the same cutoff. Structures were converged on r²SCAN+rVV10's own forces, to 0.03 eV/Å unless a doubt says otherwise, by our optimiser, in which a learned potential only chooses the next point. Each energy is then a single point with a search for lower electronic states, magnetic ones included. That search keeps the metal's magnetic order.", "search": "Paths were searched with the potential PET-MAD (PET-MAD-S 1.6, learned from r²SCAN without spin), with D3(BJ) added. From 2 choices of reacting atoms it relaxed 203 poses with the bonds half made, tried to climb from 15 of them to saddles, and drove the bonds from 20 other starts, and found 34 paths, repeats included. The choices were of these sorts: over one Ni atom; with the molecule's H brought to a Ni atom bonded to nine Ni, and its H to a Ni atom bonded to nine Ni. A second learned potential made 143 further searches for saddles and relaxed 200 poses of the adsorbed gas. 9 of the lowest paths were then tried in DFT. The record gives one that runs downhill from the gas if there is one, and otherwise the lowest, preferring those without side reactions. Each saddle has a negative curvature in DFT, and was followed down on both sides. A lower path, or another reaction altogether, may exist. Any barrier between the gas and the path's start wasn't searched for in DFT.", "zero_point_terms": "They are harmonic, from the vibrations of 4 atoms at and around the reacting bonds, with all the others held. Each is for r²SCAN+rVV10's own states, and needn't suit a method whose value is between others."}, "known_errors": ["This sort of step missed our check against measurements. Against 10 barriers from the gas to the dissociation of H₂, CH₄ and NH₃ on elemental metals, derived from experiments, r²SCAN+rVV10 was off by 0.34 eV on average (55% of their mean size), and too low in 9. Of 24 differences over 0.3 eV between those cases, r²SCAN+rVV10 had the right sign in 24, and was off by 0.26 eV (35%) on average. Most of the references are for a rigid face, where ours relaxes. That of H₂ on Ru is on the way in from the gas, where ours is a later saddle. No precursor was checked.", "In 97 random steps of this kind, searched with one potential, a second search with twice the tries found a path more than 0.1 eV lower, or one with no barrier, in 16, where barriers averaged 0.9 eV. Three slower ones hadn't ended, and neither search can find a mechanism that wasn't among its routes.", "On our structures, mostly of non-metals, VASP's single points repeated 133 of r²SCAN+rVV10's barriers to 0.008 eV on average (1% of their mean size), and 159 reaction energies to 0.012 eV (1%). A finer k-mesh moved such values by under 0.01 eV on average (under 1%), and by 0.17 eV at most.", "Energies are electronic ones, extrapolated to no smearing, with no zero-point, thermal or entropy terms and no spin–orbit coupling. They hold for this slab and coverage, and the slab's size wasn't varied for this case."], "reacting_bonds": {"site_and_mechanism": "with the molecule's H brought to a Ni atom bonded to nine Ni, and its H to a Ni atom bonded to nine Ni", "bonds_to_break": ["H66–H65"], "pairs_that_the_search_drew_together": ["H66–Ni51", "H65–Ni52"]}, "outcome": "One saddle was found on the path.", "values": [{"quantity": "barrier", "definition": "The energy of the saddle less that of intermediate 1.", "eV": {"r²SCAN+rVV10": 0.06, "rev-vdW-DF2": 0.07, "RPBE": 0.09}, "agreement": "The slab's 2 methods with dispersion span 0.01 eV.", "zero_point_term_to_add_eV": {"r²SCAN+rVV10": -0.09}}, {"quantity": "saddle's energy from the gas", "definition": "The energy of the saddle less that of the reactants apart. It's negative where the saddle lies below the gas's level.", "eV": {"r²SCAN+rVV10": -0.28, "rev-vdW-DF2": -0.17, "RPBE": 0.12}, "zero_point_term_to_add_eV": {"r²SCAN+rVV10": 0.01}}, {"quantity": "reverse barrier", "definition": "The energy of the saddle less that of the path's end.", "eV": {"r²SCAN+rVV10": 0.92, "rev-vdW-DF2": 0.89, "RPBE": 0.87}, "agreement": "The slab's 2 methods with dispersion span 0.03 eV, or 3% of r²SCAN+rVV10's value.", "zero_point_term_to_add_eV": {"r²SCAN+rVV10": -0.08}}, {"quantity": "largest rise", "definition": "Each method's own largest rise from one state to a later one, between the reactants and the products, among the states that it calculated. In r²SCAN+rVV10 it's from intermediate 1 to the saddle.", "eV": {"r²SCAN+rVV10": 0.06, "rev-vdW-DF2": 0.07, "RPBE": 0.12}, "agreement": "The slab's 2 methods with dispersion span 0.01 eV.", "zero_point_term_to_add_eV": {"r²SCAN+rVV10": -0.09}}, {"quantity": "adsorption energy", "definition": "The energy of intermediate 1 less that of the reactants apart. It's negative where the gas binds, before it reacts. Only places near the reacting sites were searched.", "eV": {"r²SCAN+rVV10": -0.34, "rev-vdW-DF2": -0.24, "RPBE": 0.03}, "zero_point_term_to_add_eV": {"r²SCAN+rVV10": 0.1}}, {"quantity": "reaction energy", "definition": "The energy of the path's end less that of the reactants apart. It's negative where the step releases energy. The product is the minimum in which this path ends, and may not be the lowest.", "eV": {"r²SCAN+rVV10": -1.2, "rev-vdW-DF2": -1.06, "RPBE": -0.74}, "zero_point_term_to_add_eV": {"r²SCAN+rVV10": 0.09}}], "rate_constants": {"about": "log₁₀ of rates in s⁻¹ over one saddle at one site, by harmonic transition-state theory. Each takes its method's energies, and r²SCAN+rVV10's quantum vibrations of the atoms that the zero-point terms cover, with those under 50 cm⁻¹ raised to that. The spread is that of the methods with dispersion. It isn't the whole error, since tunnelling, other paths, anharmonic motion and the other atoms' entropy are left out. None is given where a barrier is too low for the theory, or from a molecule that the method binds by under 3kT. They haven't been checked against measurements, and aren't rates of growth or etching.", "tables": [{"of": "Backwards from the path's end over the saddle.", "rates": [{"celsius": 100, "log10_per_second": {"r²SCAN+rVV10": 2.0, "rev-vdW-DF2": 2.4, "RPBE": 2.8}, "spread_in_decades": 0.4}, {"celsius": 200, "log10_per_second": {"r²SCAN+rVV10": 4.6, "rev-vdW-DF2": 4.9, "RPBE": 5.2}, "spread_in_decades": 0.3}, {"celsius": 300, "log10_per_second": {"r²SCAN+rVV10": 6.4, "rev-vdW-DF2": 6.6, "RPBE": 6.9}, "spread_in_decades": 0.2}, {"celsius": 400, "log10_per_second": {"r²SCAN+rVV10": 7.6, "rev-vdW-DF2": 7.8, "RPBE": 8.0}, "spread_in_decades": 0.2}]}]}, "notes": ["Where two minima follow each other on the path, the saddle between them wasn't located. They can differ in conformation or in bonding.", "A separate search over sites and conformers found no product of this equation alone that lies more than 0.05 eV below this path's.", "In the potential, 10 of the 34 paths that were found reached the product with no saddle."], "states": {"about": "All of these are r²SCAN+rVV10's, unless a key names another method. An atom's number is its place in the cell, and a bonded neighbour is any atom within about 1.3 times the sum of the covalent radii, which at a saddle can be a mere contact. Energies count from the surface before the step, with any arriving gas far away. An imaginary wavenumber is from DFT's curvature along a direction that the optimiser's model gave, so its size is a lower limit. Stiff vibrations are the harmonic ones above 1300 cm⁻¹, of the atoms around the reacting bonds alone. Atoms' moments are Hirshfeld's. Where a molecule has no bound empty level, its LUMO is a state of its box. A d band's centre is taken from 10 eV below the Fermi level to 5 eV above. The dipole is the whole cell's, and is positive where its positive end is on top.", "in_order": [{"state": "the surface before the step", "is": "a minimum", "bonded_neighbours_Å": {"Ni51": "9 Ni at 2.44 to 2.45", "Ni52": "9 Ni at 2.44 to 2.45"}, "bader_charges_e": {"Ni51": -0.03, "Ni52": -0.03}, "moments_muB": {"cell": 50.64, "Ni51": 0.81, "Ni52": 0.81}, "work_function_eV": 4.99, "d_band_centres_from_the_fermi_level_eV": {"Ni51": -1.93, "Ni52": -1.93}, "cell's_moment_by_method_muB": {"r²SCAN+rVV10": 50.6, "rev-vdW-DF2": 41.1, "RPBE": 41.9}, "dipole_e_Å": 0.0}, {"state": "the arriving gas", "is": "a molecule of H₂", "lengths_Å": {"H66–H65": 0.74}, "stiff_vibrations_per_cm": [4432], "bonded_neighbours_Å": {"H65": "H66 0.74", "H66": "H65 0.74"}, "bader_charges_e": {"H65": 0.0, "H66": 0.0}, "homo_lumo_gap_eV": {"r²SCAN+rVV10": 10.91}}, {"state": "the path's start", "is": "a minimum", "energy_eV": -0.04, "lengths_Å": {"H66–H65": 0.75, "H66–Ni51": 3.25, "H65–Ni52": 3.48}}, {"state": "intermediate 1", "is": "a minimum", "energy_eV": -0.34, "lengths_Å": {"H66–H65": 0.88, "H66–Ni51": 1.58, "H65–Ni52": 2.72}, "stiff_vibrations_per_cm": [1698, 2616], "bonded_neighbours_Å": {"Ni51": "H66 1.58, H65 1.58, 9 Ni at 2.47 to 2.51", "Ni52": "9 Ni at 2.42 to 2.48", "H65": "H66 0.88, Ni51 1.58", "H66": "H65 0.88, Ni51 1.58"}, "bader_charges_e": {"Ni51": 0.01, "Ni52": -0.03, "H65": -0.02, "H66": -0.02, "sum over the atoms from the gas": -0.04}, "moments_muB": {"cell": 50.15, "Ni51": 0.45, "Ni52": 0.8, "H65": 0.0, "H66": 0.0}, "work_function_eV": 4.72, "dipole_e_Å": 0.13, "other_bonds_since_the_reactants": "Ni51–H65 formed"}, {"state": "the saddle", "is": "a saddle", "energy_eV": -0.28, "lengths_Å": {"H66–H65": 1.1, "H66–Ni51": 1.49, "H65–Ni52": 2.25}, "imaginary_wavenumber_per_cm": 737, "stiff_vibrations_per_cm": [1767, 1942], "bonded_neighbours_Å": {"Ni51": "H66 1.49, H65 1.53, 9 Ni at 2.46 to 2.50", "Ni52": "9 Ni at 2.41 to 2.48", "H65": "Ni51 1.53", "H66": "Ni51 1.49"}, "bader_charges_e": {"Ni51": -0.01, "Ni52": 0.0, "H65": -0.07, "H66": -0.06, "sum over the atoms from the gas": -0.13}, "moments_muB": {"cell": 49.87, "Ni51": 0.3, "Ni52": 0.75, "H65": -0.01, "H66": -0.01}, "work_function_eV": 4.83, "dipole_e_Å": 0.07}, {"state": "the path's end", "is": "a minimum", "energy_eV": -1.2, "lengths_Å": {"H66–H65": 2.82, "H66–Ni51": 1.67, "H65–Ni52": 1.71}, "bonded_neighbours_Å": {"Ni51": "H66 1.67, H65 1.68, 9 Ni at 2.45 to 2.49", "Ni52": "H65 1.71, 9 Ni at 2.43 to 2.47", "H65": "Ni51 1.68, Ni56 1.71, Ni52 1.71", "H66": "Ni51 1.67, Ni62 1.70, Ni50 1.72"}, "bader_charges_e": {"Ni51": 0.12, "Ni52": 0.04, "H65": -0.29, "H66": -0.27, "sum over the atoms from the gas": -0.55}, "moments_muB": {"cell": 49.53, "Ni51": 0.44, "Ni52": 0.63, "H65": -0.01, "H66": -0.01}, "work_function_eV": 5.05, "dipole_e_Å": -0.03, "other_bonds_since_the_reactants": "Ni50–H66, Ni51–H65, Ni56–H65 and Ni62–H66 formed"}]}, "structures": {"about": "Positions in Å of the reacting groups and the atoms that hold them, with the vacuum along +z. The slab is periodic in its plane, so two bonded atoms may be printed a cell apart. The minima and saddles are r²SCAN+rVV10's.", "the path's start": "Ni50 3.68 -0.71 11.98; Ni51 2.46 1.41 11.99; Ni52 1.23 3.54 11.98; Ni56 3.68 3.54 11.98; Ni62 1.23 -0.71 11.98; H65 2.23 1.80 14.82; H66 2.53 1.26 15.23", "the saddle": "Ni50 3.69 -0.73 11.98; Ni51 2.46 1.40 12.05; Ni52 1.22 3.55 11.97; Ni56 3.69 3.54 11.99; Ni62 1.22 -0.72 11.98; H65 2.63 2.34 13.24; H66 2.40 1.31 13.53", "the path's end": "Ni50 3.69 -0.72 12.00; Ni51 2.46 1.40 12.04; Ni52 1.23 3.54 11.99; Ni56 3.69 3.54 11.99; Ni62 1.23 -0.72 12.00; H65 2.46 2.82 12.93; H66 2.45 0.00 12.95"}, "run_times": ["search for the step's paths with the learned potential PET-MAD and D3(BJ) (66 atoms): 415 s on 16 vCPUs (Intel Xeon).", "first guesses at the step's saddles with the learned potential PET-MAD and D3(BJ) (66 atoms): 190 s on 16 vCPUs (AMD EPYC).", "searches for saddles and their ends with a learned potential, and not DFT, 3 runs (66 atoms): 7 to 72 s each on one shared H100.", "turning groups about their bonds, with no energies: 2 s on 4 vCPUs (AMD EPYC).", "relaxations with a learned potential, and not DFT, 2 runs (66 atoms): 11 to 40 s each on one shared H100.", "checks of the proposed structures with the learned potential PET-MAD and D3(BJ), 2 runs (66 atoms): 14 to 59 s each on 8 vCPUs (AMD EPYC, Intel Xeon).", "r²SCAN+rVV10 relaxation in our DFT code, with the learned potential PET-MAD choosing the steps, 7 runs (64 to 66 atoms): 307 to 988 s each on 16 vCPUs (AMD EPYC, Intel Xeon).", "r²SCAN+rVV10 single point in our DFT code, with a search for lower electronic states, 11 runs (64 to 66 atoms): 295 to 750 s each on 16 vCPUs (AMD EPYC, AMD EPYC 9755, Intel Xeon).", "r²SCAN+rVV10 relaxation of a molecule in our DFT code, with the learned potential PET-MAD choosing the steps (2 atoms): 11 s on 8 vCPUs (AMD EPYC).", "r²SCAN+rVV10 single point of a molecule in our DFT code, with a search for lower electronic states (2 atoms): 13 s on 8 vCPUs (AMD EPYC).", "r²SCAN+rVV10 search for saddles and their ends in our DFT code, with the learned potential PET-MAD choosing the steps (66 atoms): 14,493 s on 16 vCPUs (Intel Xeon).", "search for the lowest product with the learned potential PET-MAD and D3(BJ) (66 atoms): 109 s on 16 vCPUs (Intel Xeon).", "rev-vdW-DF2 single point of a molecule in our DFT code, with a search for lower electronic states (2 atoms): 9 s on 8 vCPUs (AMD EPYC).", "RPBE single point of a molecule in our DFT code, with a search for lower electronic states (2 atoms): 5 s on 8 vCPUs (AMD EPYC).", "rev-vdW-DF2 single point in our DFT code, with a search for lower electronic states (64 atoms): 108 s on 16 vCPUs (AMD EPYC).", "RPBE single point in our DFT code, with a search for lower electronic states (64 atoms): 117 s on 16 vCPUs (AMD EPYC).", "rev-vdW-DF2 single points on 3 structures in our DFT code, with a search for lower electronic states (66 atoms): 548 s on 16 vCPUs (Intel Xeon).", "RPBE single points on 3 structures in our DFT code, with a search for lower electronic states (66 atoms): 460 s on 16 vCPUs (AMD EPYC).", "r²SCAN+rVV10 force constants by finite differences in our DFT code, 4 runs (64 to 66 atoms): 671 to 1,388 s each on 16 vCPUs (AMD EPYC, Intel Xeon).", "r²SCAN+rVV10 force constants by finite differences in our DFT code (2 atoms): 19 s on 8 vCPUs (AMD EPYC)."]}